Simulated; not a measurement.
{"material": "amorphous Al₄₀Y₂₁Si₂₀Hf₁₉ oxynitride with 14% N", "family": "amorphous high-κ oxides", "design": {"base": "Al", "second": "Si", "second_percent": 20, "third": "Y", "third_percent": 21, "fourth": "Hf", "fourth_percent": 19, "nitrogen": 14}, "nominal_atomic_percent": {"Al": 15.48, "Hf": 7.35, "N": 8.58, "O": 52.72, "Si": 7.74, "Y": 8.13}, "method": "One cell of this glass, which learned potentials quenched from the melt and DFT then relaxed. One cell's values scatter about the glass's. Springs kept the hot anions from pairing. So fast a quench leaves more disorder than a real glass has, and the composition may really crystallise or unmix. VASP then calculated the cells in r²SCAN+rVV10 at one k-point, without spin. A cell counts as relaxed if no force is over 0.15 eV/Å. A learned potential proposes how the ions follow a strain or a field, and directions in which it slides are pinned. That can leave one cell's modulus a fifth too high. The moduli are Voigt's averages, an upper bound. Neighbours are counted within 1.32 times the cation's usual distance to its three nearest anions, and their means are over the cations. The mean bond length averages each kind of bond's median. The formation energy is from the elements' crystals and molecules, whose runs had their own cutoff and k-meshes, with no correction. The electrons' responses are plain r²SCAN's. The spectrum is of independent electrons on a finer mesh, with the empty bands raised by HSE06's shift. Tauc's line is fitted where α is 30,000 to 200,000 per cm, and no gap is given where it ends well below the cells' lowest transitions. The index is at 633 nm, from ε∞ in a finite field, with that spectrum's dispersion.", "check_against_measurements": {"summary": "Against measurements on dense films and bulk glasses of oxides and oxynitrides, this method's mean error, and its root-mean-square error in a change, were: density 1% low and 5% (45 cases); Young's modulus 18% low and 21% (29 cases); index 1% high and 3% (34 cases); dielectric constant κ 3% low and 37% (76 cases); Tauc gap 13% low and 23% (31 cases, and 1 with no value). Over amorphous materials of all sorts, they were 1% high and 2% for 50 bond lengths, and 1% high and 13% for 53 coordination numbers. No formation energy or thermal conductivity was compared.", "properties": {"density": {"bar": "met", "least_change_taken_as_resolved": "12%"}, "Young's modulus": {"bar": "missed, with an error in a change of 21% (23% among films), against a bar of 11% and 64% for predicting no change", "least_change_taken_as_resolved": "26%"}, "refractive index": {"bar": "missed, with an error in a change of 4.1% among films, against a bar of 3.5% and 19% for predicting no change", "least_change_taken_as_resolved": "7%"}, "dielectric constant κ": {"bar": "missed, with an error in a change of 37% (45% among films), against a bar of 15% and 90% for predicting no change", "least_change_taken_as_resolved": "57%"}, "Tauc gap": {"bar": "missed, with an error in a change of 23%, against a bar of 9% and 39% for predicting no change", "least_change_taken_as_resolved": "26%"}, "mean bond length": {"bar": "missed, with an error in a change of 2.7% among films, against a bar of 2% and 22% for predicting no change", "least_change_taken_as_resolved": "4%"}, "mean coordination number": {"bar": "missed, with an error in a change of 13% (15% among films), against a bar of 10% and 69% for predicting no change", "least_change_taken_as_resolved": "17%"}}}, "atoms_in_the_cell": {"Al": 16, "Hf": 7, "N": 8, "O": 52, "Si": 7, "Y": 8}, "density_g_per_cm3": 4.92, "youngs_modulus_gpa": 122.482, "mean_coordination": 5.0, "mean_bond_length_angstrom": 1.987, "formation_energy_ev_per_atom": -3.13, "static_dielectric_constant": 12.938, "refractive_index": 1.884, "tauc_gap_ev": 4.987, "bulk_modulus_gpa": 114.331, "shear_modulus_gpa": 46.344, "electronic_dielectric_constant": 3.46, "hse06_gap_between_levels_at_gamma_ev": 4.956, "failures": [], "structure_from_the_learned_potential": {"cubic_cell_side_angstrom": 10.62, "positions_angstrom": {"Al": [[10.596, 5.114, 0.326], [3.03, 8.889, 9.229], [8.29, 3.642, 9.286], [2.249, 10.301, 3.843], [9.54, 2.048, 0.549], [1.389, 6.504, 8.415], [5.682, 9.92, 0.139], [1.656, 1.027, 10.269], [3.549, 0.729, 1.905], [2.311, 3.856, 9.169], [4.166, 2.251, 5.161], [1.581, 2.024, 4.318], [5.285, 2.896, 8.442], [1.361, 1.691, 7.247], [0.259, 9.437, 0.28], [8.976, 6.39, 9.275]], "Hf": [[5.4, 5.057, 5.62], [7.543, 2.257, 5.443], [7.991, 7.775, 1.55], [5.222, 5.123, 0.036], [5.825, 7.955, 7.93], [9.554, 0.869, 3.172], [9.867, 4.147, 3.301]], "N": [[6.785, 9.798, 9.158], [2.612, 9.081, 5.23], [8.006, 0.148, 4.432], [0.628, 0.403, 4.252], [3.985, 8.928, 7.698], [9.483, 10.1, 8.115], [3.217, 1.396, 3.628], [7.554, 1.407, 7.296]], "O": [[3.866, 4.004, 4.666], [8.809, 6.4, 0.361], [1.743, 2.162, 8.887], [4.965, 3.548, 1.401], [10.343, 5.397, 4.894], [7.06, 8.376, 3.728], [9.355, 8.231, 5.143], [10.34, 2.522, 2.126], [5.172, 3.215, 6.68], [5.247, 0.469, 1.465], [8.244, 1.249, 1.471], [1.517, 4.21, 0.06], [3.646, 5.739, 1.075], [2.162, 2.533, 5.96], [9.275, 2.49, 4.449], [5.558, 6.632, 9.348], [0.661, 7.32, 7.05], [9.151, 8.982, 10.546], [2.15, 6.828, 3.756], [8.503, 6.253, 3.13], [0.824, 8.173, 1.357], [2.656, 9.866, 2.205], [9.004, 1.96, 9.347], [6.412, 6.661, 6.515], [3.77, 6.481, 5.694], [0.064, 6.128, 9.48], [1.662, 9.914, 9.802], [4.404, 8.2, 3.543], [6.506, 8.738, 1.038], [2.743, 1.761, 0.772], [5.182, 1.136, 8.523], [4.055, 3.876, 9.288], [1.301, 3.652, 3.739], [10.267, 1.773, 7.021], [5.952, 5.501, 3.831], [6.563, 6.008, 1.408], [6.56, 3.618, 9.512], [1.899, 4.893, 7.797], [1.922, 0.029, 7.183], [8.61, 5.019, 8.22], [9.337, 3.837, 0.103], [4.119, 9.193, 10.551], [9.299, 9.121, 2.731], [8.246, 7.715, 8.368], [7.457, 4.271, 5.66], [0.236, 5.408, 2.039], [2.434, 7.307, 9.546], [7.792, 3.901, 2.693], [4.228, 0.531, 5.947], [5.875, 1.891, 4.346], [0.097, 0.64, 0.458], [6.306, 9.718, 6.625]], "Si": [[3.33, 7.629, 4.598], [3.298, 9.959, 6.573], [9.115, 1.104, 7.936], [6.372, 0.254, 7.825], [7.127, 5.381, 2.787], [8.432, 9.228, 9.078], [8.394, 9.143, 4.162]], "Y": [[1.956, 4.957, 5.51], [2.796, 3.848, 1.903], [0.075, 7.241, 3.234], [8.619, 6.092, 6.196], [0.245, 9.311, 6.424], [5.7, 9.992, 4.42], [6.407, 2.22, 2.126], [3.078, 7.813, 1.385]]}}, "structure_relaxed_by_dft": {"cubic_cell_side_angstrom": 10.604, "positions_angstrom": {"Al": [[10.56, 5.136, 0.332], [3.02, 8.869, 9.212], [8.265, 3.637, 9.274], [2.256, 10.277, 3.845], [9.526, 2.059, 0.544], [1.385, 6.497, 8.388], [5.666, 9.891, 0.146], [1.65, 1.024, 10.253], [3.543, 0.723, 1.904], [2.291, 3.853, 9.165], [4.167, 2.251, 5.171], [1.593, 2.016, 4.32], [5.258, 2.895, 8.435], [1.352, 1.696, 7.236], [0.253, 9.422, 0.284], [8.953, 6.381, 9.262]], "Hf": [[5.407, 5.04, 5.597], [7.567, 2.225, 5.415], [7.997, 7.778, 1.548], [5.21, 5.106, 0.037], [5.826, 7.933, 7.902], [9.572, 0.864, 3.144], [9.85, 4.145, 3.304]], "N": [[6.77, 9.799, 9.157], [2.597, 9.056, 5.235], [8.006, 0.17, 4.427], [0.637, 0.398, 4.265], [3.986, 8.916, 7.688], [9.468, 10.083, 8.109], [3.225, 1.379, 3.632], [7.533, 1.403, 7.286]], "O": [[3.87, 3.997, 4.636], [8.84, 6.392, 0.376], [1.718, 2.165, 8.88], [4.952, 3.534, 1.404], [10.336, 5.398, 4.886], [7.063, 8.376, 3.693], [9.334, 8.222, 5.137], [10.344, 2.524, 2.111], [5.137, 3.217, 6.678], [5.247, 0.442, 1.486], [8.232, 1.25, 1.466], [1.493, 4.216, 0.063], [3.64, 5.732, 1.07], [2.178, 2.532, 5.959], [9.287, 2.481, 4.423], [5.542, 6.616, 9.32], [0.65, 7.316, 7.026], [9.125, 8.972, 10.543], [2.176, 6.813, 3.736], [8.496, 6.24, 3.122], [0.806, 8.143, 1.351], [2.639, 9.848, 2.202], [8.99, 1.959, 9.336], [6.415, 6.649, 6.484], [3.775, 6.467, 5.699], [0.057, 6.113, 9.44], [1.648, 9.894, 9.786], [4.417, 8.213, 3.565], [6.484, 8.677, 1.003], [2.739, 1.755, 0.77], [5.158, 1.14, 8.518], [4.033, 3.867, 9.288], [1.293, 3.64, 3.748], [10.24, 1.78, 7.002], [5.931, 5.518, 3.802], [6.579, 5.973, 1.37], [6.536, 3.602, 9.503], [1.898, 4.888, 7.784], [1.919, 0.041, 7.175], [8.572, 5.012, 8.211], [9.312, 3.842, 0.107], [4.101, 9.184, 10.534], [9.304, 9.133, 2.731], [8.207, 7.707, 8.372], [7.447, 4.256, 5.624], [0.254, 5.399, 2.046], [2.424, 7.288, 9.532], [7.778, 3.883, 2.704], [4.23, 0.532, 5.945], [5.877, 1.887, 4.354], [0.089, 0.634, 0.468], [6.306, 9.694, 6.611]], "Si": [[3.337, 7.618, 4.604], [3.293, 9.944, 6.567], [9.094, 1.102, 7.925], [6.345, 0.254, 7.815], [7.118, 5.37, 2.773], [8.409, 9.224, 9.072], [8.387, 9.148, 4.156]], "Y": [[1.965, 4.948, 5.503], [2.774, 3.861, 1.909], [0.095, 7.23, 3.245], [8.61, 6.081, 6.179], [0.243, 9.308, 6.41], [5.681, 9.985, 4.398], [6.394, 2.208, 2.132], [3.063, 7.795, 1.385]]}}, "run_times": ["melt and quench on the learned potential PET-MAD-S 1.6 (with VASP's single points, to correct its pressure), 6 runs (98 to 103 atoms): 3,002 to 8,423 s each on 4 vCPUs (AMD EPYC, Intel Xeon).", "r²SCAN+rVV10 relaxation in VASP, 6 runs (98 to 103 atoms): 328 to 904 s each on 16 vCPUs (AMD EPYC).", "r²SCAN response to a field in VASP, 4 runs (98 to 101 atoms): 1,043 to 3,684 s each on 16 vCPUs (AMD EPYC).", "r²SCAN+rVV10 force constants in VASP, 4 runs (98 to 101 atoms): 545 to 845 s each on 16 vCPUs (AMD EPYC, Intel Xeon).", "r²SCAN+rVV10 elastic constants in VASP, 6 runs (98 to 103 atoms): 620 to 1,821 s each on 16 vCPUs (AMD EPYC, Intel Xeon).", "HSE06 levels in VASP, 4 runs (98 to 101 atoms): 128 to 266 s each on 16 vCPUs (AMD EPYC, Intel Xeon).", "r²SCAN optical spectrum in VASP, 4 runs (98 to 101 atoms): 509 to 633 s each on 16 vCPUs (AMD EPYC)."]}